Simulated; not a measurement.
{"formula": "Fe3Sn2", "space_group": "R-3m", "property": "sound speeds, the Debye temperature, and rough estimates of the thermal conductivity", "method": {"name": "Christoffel's equation for sound, starting from the crystal as relaxed in r²SCAN+D4", "program": "dft", "in_general": "The elastic constants, from strained cells in the ground state's own method, give the speeds and the Debye temperature. Cahill's model gives the conductivity of a glass, and Slack's formula a rough one for the crystal, with no scattering calculated and the anharmonicity guessed from Poisson's ratio. In our test on 51 measured crystals, with r²SCAN's elastic constants, Slack's was typically off by a factor of 2.6, either way. The ground state's own program gives the stresses. Our own scripts fit the elastic constants to them, and apply the published formulas."}, "caution": "Some of these results are doubtful; see the notes after them.", "values": {"longitudinal_sound_speed_of_a_polycrystal_in_km/s": null, "shear_sound_speed_of_a_polycrystal_in_km/s": null, "Debye_mean_of_the_sound_speeds_in_km/s": null, "highest_sound_speed_in_any_direction_in_km/s": null, "lowest_sound_speed_in_any_direction_in_km/s": null, "acoustic_impedance_of_a_polycrystal_in_MRayl": null, "Debye_temperature_from_the_elastic_constants_in_K": null, "least_lattice_thermal_conductivity_at_300_K_by_Cahill's_model_in_W/(m_K)": null, "lattice_thermal_conductivity_at_300_K_by_Slack's_formula_in_W/(m_K)": null}, "structure": {"cell": {"a": 5.316, "c": 19.868}, "sites": [["Fe", "18h", 0.16, 0.84, 0.4471], ["Sn", "6c", 0, 0, 0.1037], ["Sn", "6c", 0, 0, 0.3303]], "relaxed_in": "r²SCAN+D4", "starting_structure": "a calculated one from the Materials Project"}, "notes_on_the_results": {"notes": ["Sound, from the elastic constants by the DFT code's r²SCAN+D4: not settled. A strained cell lies 0.8 meV per atom lower than it would if its stress were linear in the strain, so the stresses give no reliable elastic constants. That can happen where a strain lets an open shell's orbitals or spins settle into another state, or where the crystal is near an instability."]}, "run_times": {"this_calculation": ["r²SCAN+D4 relaxation in a fixed cell for the elastic constants, 5 runs (10 atoms, 13×13×13 k-mesh, spin-polarised): from 4.8 min (4 steps) to 35 min (5 steps) on 16 vCPUs, summing to 87 min.", "r²SCAN+D4 single point for the elastic constants (10 atoms, 13×13×13 k-mesh, spin-polarised): 73 s on 16 vCPUs (AMD EPYC).", "dftd4, D4 dispersion coefficients under strain (10 atoms): 1 s on 4 vCPUs (Intel Xeon).", "Together these used 23 vCPU-hours."]}}